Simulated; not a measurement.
{"material": "amorphous Ta₅₈Y₃₇Hf₅ oxide", "nominal_atomic_percent": {"Hf": 1.61, "O": 67.79, "Ta": 18.68, "Y": 11.92}, "how_its_cells_were_made": "The learned potential PET-MAD-S 1.6 cooled 6 melts of about 100 atoms (starting temperature 4200 to 4500 K) at 93 to 99 K/ps, with its pressure corrected to DFT's, to 45% of their starting temperature, and then to 300 K in a few ps. VASP, in r²SCAN+rVV10 without spin, then relaxed each glass's atoms and volume at 0 K. Springs kept the hot anions from pairing. So fast a quench leaves more disorder than a real glass has, and the composition may really crystallise or unmix.", "cell": "Number 3 of 6. One cell's values scatter about the glass's.", "atoms_in_the_cell": {"Hf": 2, "O": 67, "Ta": 18, "Y": 12}, "structure": {"method": "A learned potential's quench, last relaxed in r²SCAN+rVV10 by our DFT code.", "cubic_cell_side_angstrom": 11.05, "positions_angstrom": {"Hf": [[10.85, 9.78, 3.35], [4.55, 2.63, 6.7]], "O": [[0.4, 1.76, 8.97], [10.3, 10.91, 10.15], [0.86, 8.06, 3.33], [4.34, 9.1, 8.29], [2.75, 4.6, 2.75], [0.49, 0.96, 6.42], [8.38, 4.81, 1.0], [6.12, 7.07, 7.52], [2.64, 3.84, 10.92], [0.73, 3.63, 4.81], [0.03, 3.64, 11.03], [7.87, 3.94, 3.63], [10.22, 6.87, 10.47], [8.45, 7.24, 4.87], [4.11, 0.76, 1.46], [8.59, 9.54, 6.91], [8.54, 1.33, 7.73], [9.33, 3.85, 6.37], [4.08, 4.52, 7.59], [10.31, 9.37, 1.35], [3.77, 8.21, 2.75], [4.45, 3.89, 5.05], [3.06, 1.48, 3.85], [6.8, 4.75, 6.49], [1.16, 4.53, 8.31], [2.59, 5.78, 5.35], [6.9, 6.84, 9.86], [6.26, 2.29, 10.87], [8.86, 2.27, 10.37], [6.72, 8.34, 2.69], [10.76, 4.51, 2.34], [1.33, 8.72, 10.52], [2.44, 6.43, 9.33], [1.57, 1.06, 0.16], [3.88, 7.86, 10.79], [4.66, 5.16, 10.04], [6.88, 0.25, 9.62], [3.82, 0.66, 6.56], [10.77, 9.2, 5.39], [5.74, 2.35, 8.21], [4.03, 0.39, 10.02], [7.62, 4.11, 9.0], [5.95, 9.59, 0.15], [5.54, 10.02, 4.7], [4.17, 8.1, 5.64], [8.94, 6.66, 7.76], [8.84, 1.74, 4.82], [1.96, 10.42, 8.6], [5.71, 6.52, 4.24], [10.51, 8.75, 8.55], [1.32, 2.49, 2.17], [1.75, 10.18, 2.1], [5.8, 5.99, 1.5], [8.89, 10.16, 3.61], [6.94, 0.58, 1.65], [6.17, 10.37, 7.09], [2.53, 10.01, 5.45], [11.01, 6.76, 6.3], [9.82, 1.6, 1.56], [2.49, 2.65, 6.08], [1.09, 6.08, 0.98], [6.37, 2.02, 5.68], [0.67, 0.57, 3.87], [8.41, 9.01, 10.48], [1.92, 7.99, 7.6], [9.28, 7.05, 2.1], [3.04, 2.53, 8.6]], "Ta": [[5.35, 6.59, 10.92], [5.22, 8.29, 3.8], [2.72, 8.49, 9.18], [9.48, 7.94, 6.16], [9.97, 5.77, 1.03], [7.36, 2.08, 9.02], [2.39, 0.85, 2.12], [2.6, 4.12, 4.58], [4.5, 9.89, 6.46], [10.61, 1.81, 10.84], [5.64, 0.4, 0.19], [7.37, 5.76, 8.13], [10.26, 8.98, 10.48], [7.82, 3.3, 5.42], [2.95, 4.55, 9.12], [2.37, 0.98, 9.45], [2.05, 0.78, 5.36], [1.5, 4.25, 1.31]], "Y": [[6.75, 9.17, 8.93], [7.6, 11.03, 5.41], [7.49, 6.13, 3.0], [0.22, 3.1, 7.01], [10.46, 2.54, 3.48], [4.83, 5.97, 6.11], [1.68, 7.85, 5.35], [7.98, 9.68, 1.61], [0.27, 6.57, 8.46], [2.04, 8.04, 1.49], [7.76, 2.67, 1.3], [10.34, 10.86, 7.88]]}}, "density": {"method": "The volume that VASP's r²SCAN+rVV10 gave after the learned potential's quench.", "known_error": "It was 4% from the measured density (root mean square) in 45 oxide glasses and dense films.", "g_per_cm3": 7.08}, "thermal_conductivity": {"method": "Calculated by the harmonic theory of Allen and Feldman, in r²SCAN+rVV10 without spin, by our plane-wave PAW DFT code. That relaxed the cell's atoms again at its volume, to 0.003 eV/Å, and found its force constants by perturbation theory, at 500 eV and Γ. They were interpolated to 4×4×4 wavevectors, with the long-ranged forces of the Born charges. A mode's diffusivity sums its couplings to the others by the heat flux, and we gave that sum's delta function a Gaussian's standard deviation of 1.1 meV, which is four spacings of the lower half of the modes. The modes have Bose–Einstein statistics, and the structure is frozen at every temperature. Anharmonicity, the long free paths of sound waves, any electrons' heat and a film's interfaces are left out.", "known_error": "It usually reads low, and it failed its check on films. For about 55 bulk oxide glasses at room temperature, it gave a median 0.8 of the measured value, and 0.65 to 1.1 for eight in ten. About a quarter of those were measured as diffusivities, which we multiplied by our own heat capacities. For 19 oxide and nitride films the median was 0.8 too, but that range was 0.5 to 1.6, and it predicted the changes between one laboratory's films no better than assuming none. In–Zn and In–Ga–Zn oxides read 0.45 to 0.75, and no oxide of Hf or Zr could be checked. Other temperatures are nearly unchecked, and the cold values can be much lower still, as Si₃N₄'s was at 100 K.", "cautions": ["Some of these results are doubtful; see the notes after them."], "at_300_k_w_per_m_k": 0.779, "along_x_y_and_z_at_300_k_w_per_m_k": [0.784, 0.746, 0.806], "by_temperature_w_per_m_k": {"100 K": 0.414, "150 K": 0.554, "200 K": 0.654, "250 K": 0.726, "300 K": 0.779, "400 K": 0.845, "500 K": 0.883, "600 K": 0.906}, "notes_on_the_results": {"cautions": ["In this cell, the Bragg reflections are near or over our limit for a glass, so there may be some crystalline order.", "In this cell, some interpolated modes away from Γ are imaginary, and are left out."]}}, "dielectric_response": {"method": "Perturbation theory in r²SCAN+rVV10 by our DFT code, on a shifted 2×2×2 mesh, with the ions' part from the harmonic modes at Γ. One soft mode can dominate that part in a cell.", "known_error": "These weren't themselves checked against measurements. In 356 oxide cells both constants were a median 2% above those of a method in VASP, whose static constant erred by about 25% against measured oxides. That one was 1.6 to 1.8 times too high for five of nine films with much La or Zr, and only 0.4 to 0.6 of the four highest measured constants, those of Nb₂O₅, SrTa₂O₆, LaLuO₃ and a bismuth borate.", "electronic_dielectric_constant": 4.1, "static_dielectric_constant": 17.8, "mean_born_charges_e": {"Hf": 5.2, "O": -2.4, "Ta": 5.65, "Y": 4.03}}, "run_times": ["r²SCAN+rVV10 relaxation, perturbation theory with a field and Allen–Feldman sums in our DFT code (99 atoms): 604 s on 16 vCPUs (AMD EPYC)."]}